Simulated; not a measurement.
{"material": "amorphous Al₉₄Si₆ oxynitride with 28% N", "family": "amorphous high-κ oxides", "design": {"base": "Al", "second": "Si", "second_percent": 6, "third": null, "third_percent": 0, "fourth": null, "fourth_percent": 0, "nitrogen": 28}, "nominal_atomic_percent": {"Al": 40.13, "N": 16.04, "O": 41.26, "Si": 2.56}, "method": "One cell of this glass, which learned potentials quenched from the melt and DFT then relaxed. One cell's values scatter about the glass's. Springs kept the hot anions from pairing. So fast a quench leaves more disorder than a real glass has, and the composition may really crystallise or unmix. VASP then calculated the cells in r²SCAN+rVV10 at one k-point, without spin. A cell counts as relaxed if no force is over 0.15 eV/Å. A learned potential proposes how the ions follow a strain or a field, and directions in which it slides are pinned. That can leave one cell's modulus a fifth too high. The moduli are Voigt's averages, an upper bound. Neighbours are counted within 1.32 times the cation's usual distance to its three nearest anions, and their means are over the cations. The mean bond length averages each kind of bond's median. The formation energy is from the elements' crystals and molecules, whose runs had their own cutoff and k-meshes, with no correction. The electrons' responses are plain r²SCAN's. The spectrum is of independent electrons on a finer mesh, with the empty bands raised by HSE06's shift. Tauc's line is fitted where α is 30,000 to 200,000 per cm, and no gap is given where it ends well below the cells' lowest transitions. The index is at 633 nm, from ε∞ in a finite field, with that spectrum's dispersion.", "check_against_measurements": {"summary": "Against measurements on dense films and bulk glasses of oxides and oxynitrides, this method's mean error, and its root-mean-square error in a change, were: density 1% low and 5% (45 cases); Young's modulus 18% low and 21% (29 cases); index 1% high and 3% (34 cases); dielectric constant κ 3% low and 37% (76 cases); Tauc gap 13% low and 23% (31 cases, and 1 with no value). Over amorphous materials of all sorts, they were 1% high and 2% for 50 bond lengths, and 1% high and 13% for 53 coordination numbers. No formation energy or thermal conductivity was compared.", "properties": {"density": {"bar": "met", "least_change_taken_as_resolved": "12%"}, "Young's modulus": {"bar": "missed, with an error in a change of 21% (23% among films), against a bar of 11% and 64% for predicting no change", "least_change_taken_as_resolved": "26%"}, "refractive index": {"bar": "missed, with an error in a change of 4.1% among films, against a bar of 3.5% and 19% for predicting no change", "least_change_taken_as_resolved": "7%"}, "dielectric constant κ": {"bar": "missed, with an error in a change of 37% (45% among films), against a bar of 15% and 90% for predicting no change", "least_change_taken_as_resolved": "57%"}, "Tauc gap": {"bar": "missed, with an error in a change of 23%, against a bar of 9% and 39% for predicting no change", "least_change_taken_as_resolved": "26%"}, "mean bond length": {"bar": "missed, with an error in a change of 2.7% among films, against a bar of 2% and 22% for predicting no change", "least_change_taken_as_resolved": "4%"}, "mean coordination number": {"bar": "missed, with an error in a change of 13% (15% among films), against a bar of 10% and 69% for predicting no change", "least_change_taken_as_resolved": "17%"}}}, "atoms_in_the_cell": {"Al": 40, "N": 16, "O": 42, "Si": 3}, "density_g_per_cm3": 3.142, "youngs_modulus_gpa": 174.754, "mean_coordination": 4.302, "mean_bond_length_angstrom": 1.825, "formation_energy_ev_per_atom": -2.628, "bulk_modulus_gpa": 127.079, "shear_modulus_gpa": 68.757, "failures": [], "structure_from_the_learned_potential": {"cubic_cell_side_angstrom": 10.286, "positions_angstrom": {"Al": [[0.912, 5.077, 7.035], [0.644, 6.084, 1.928], [8.398, 1.648, 9.549], [2.542, 5.949, 4.538], [7.435, 7.897, 3.766], [3.679, 3.168, 0.292], [9.624, 3.318, 1.865], [0.993, 2.077, 5.699], [1.85, 1.706, 1.788], [1.399, 8.108, 8.248], [4.439, 3.745, 2.95], [7.944, 4.577, 9.912], [5.289, 3.352, 8.363], [0.007, 9.73, 0.392], [0.651, 5.327, 9.694], [3.673, 3.807, 5.619], [4.777, 0.705, 2.262], [6.76, 0.744, 6.884], [4.552, 8.319, 4.023], [0.91, 2.203, 8.936], [4.089, 9.592, 7.493], [3.61, 6.703, 6.76], [8.959, 5.113, 4.782], [3.85, 1.022, 5.007], [7.418, 5.169, 2.658], [6.478, 1.716, 4.44], [6.687, 2.597, 1.438], [5.227, 8.279, 1.143], [1.981, 8.875, 5.467], [7.501, 10.09, 1.687], [5.487, 0.725, 9.645], [6.414, 5.059, 6.896], [2.597, 9.11, 2.633], [7.661, 9.172, 8.895], [9.431, 7.69, 5.988], [2.861, 10.275, 10.136], [9.961, 9.869, 3.705], [5.837, 6.41, 9.087], [8.577, 7.108, 0.267], [9.99, 0.084, 6.821]], "N": [[0.532, 8.711, 6.696], [3.248, 7.56, 5.117], [7.76, 1.879, 5.726], [3.9, 10.043, 3.549], [8.245, 3.003, 0.596], [6.59, 1.175, 2.618], [5.962, 9.355, 7.602], [6.655, 8.529, 2.248], [7.259, 0.271, 10.152], [3.726, 7.579, 2.285], [2.645, 2.374, 5.249], [4.515, 9.957, 0.711], [7.653, 6.184, 4.104], [5.454, 6.643, 7.177], [2.573, 5.214, 6.299], [6.513, 4.729, 8.773]], "O": [[6.115, 3.996, 2.374], [9.313, 10.029, 2.021], [8.838, 4.115, 3.235], [5.533, 0.666, 5.572], [0.803, 1.366, 7.394], [3.544, 2.249, 2.076], [1.088, 6.4, 8.32], [1.926, 6.358, 0.588], [7.57, 5.738, 1.016], [5.312, 2.353, 0.286], [3.175, 8.063, 7.877], [4.951, 2.58, 4.201], [8.412, 0.051, 7.646], [8.707, 2.787, 8.181], [1.202, 5.85, 3.494], [3.754, 3.808, 9.002], [6.078, 1.756, 8.22], [10.282, 0.686, 5.101], [1.78, 10.212, 1.473], [9.21, 8.657, 9.732], [0.353, 4.534, 1.052], [9.204, 5.746, 9.464], [7.931, 4.506, 6.212], [5.163, 3.847, 6.619], [10.139, 3.475, 5.983], [1.26, 9.045, 3.8], [0.429, 2.159, 2.534], [6.956, 7.656, 9.66], [0.885, 3.938, 8.578], [8.882, 8.689, 4.523], [4.623, 6.82, 0.064], [6.07, 8.26, 5.001], [9.8, 7.302, 1.545], [3.822, 0.49, 8.733], [3.9, 4.895, 4.121], [7.926, 7.679, 6.904], [10.09, 1.116, 9.894], [3.715, 4.669, 1.424], [3.079, 10.085, 6.144], [2.218, 1.972, 10.277], [1.486, 9.26, 9.587], [10.059, 6.039, 5.877]], "Si": [[3.459, 6.29, 1.141], [8.595, 3.021, 6.575], [6.356, 8.012, 6.635]]}}, "structure_relaxed_by_dft": {"cubic_cell_side_angstrom": 10.287, "positions_angstrom": {"Al": [[0.913, 5.085, 7.035], [0.646, 6.074, 1.933], [8.403, 1.658, 9.562], [2.561, 5.948, 4.545], [7.431, 7.887, 3.769], [3.681, 3.172, 0.3], [9.634, 3.322, 1.866], [0.986, 2.076, 5.692], [1.851, 1.707, 1.786], [1.392, 8.116, 8.25], [4.437, 3.742, 2.956], [7.934, 4.591, 9.924], [5.29, 3.354, 8.361], [0.015, 9.745, 0.389], [0.646, 5.327, 9.688], [3.662, 3.816, 5.633], [4.778, 0.712, 2.268], [6.762, 0.743, 6.889], [4.542, 8.334, 4.034], [0.91, 2.204, 8.931], [4.086, 9.614, 7.486], [3.605, 6.709, 6.776], [8.95, 5.092, 4.797], [3.852, 1.036, 4.998], [7.417, 5.173, 2.67], [6.479, 1.702, 4.437], [6.689, 2.596, 1.447], [5.219, 8.289, 1.161], [1.982, 8.878, 5.463], [7.512, 10.079, 1.681], [5.492, 0.728, 9.645], [6.414, 5.064, 6.889], [2.589, 9.108, 2.629], [7.672, 9.172, 8.892], [9.428, 7.681, 5.98], [2.865, 10.285, 10.13], [9.962, 9.858, 3.699], [5.835, 6.415, 9.09], [8.572, 7.116, 0.277], [9.985, 0.078, 6.808]], "N": [[0.533, 8.706, 6.688], [3.255, 7.565, 5.131], [7.768, 1.857, 5.719], [3.89, 10.048, 3.548], [8.248, 3.013, 0.603], [6.603, 1.162, 2.614], [5.962, 9.36, 7.609], [6.672, 8.518, 2.238], [7.268, 0.276, 10.15], [3.729, 7.587, 2.289], [2.643, 2.384, 5.254], [4.518, 9.965, 0.71], [7.629, 6.173, 4.138], [5.452, 6.647, 7.177], [2.577, 5.223, 6.303], [6.512, 4.732, 8.77]], "O": [[6.119, 3.991, 2.387], [9.324, 10.029, 2.015], [8.855, 4.134, 3.229], [5.526, 0.668, 5.584], [0.79, 1.365, 7.387], [3.541, 2.26, 2.067], [1.084, 6.408, 8.323], [1.924, 6.362, 0.586], [7.556, 5.746, 1.026], [5.316, 2.353, 0.294], [3.17, 8.079, 7.875], [4.94, 2.538, 4.178], [8.411, 0.034, 7.629], [8.706, 2.768, 8.181], [1.241, 5.837, 3.485], [3.757, 3.808, 9.007], [6.081, 1.761, 8.222], [0.009, 0.675, 5.09], [1.782, 10.215, 1.466], [9.22, 8.659, 9.741], [0.37, 4.526, 1.045], [9.202, 5.749, 9.483], [7.927, 4.487, 6.224], [5.161, 3.848, 6.614], [10.128, 3.471, 5.968], [1.259, 9.035, 3.795], [0.434, 2.166, 2.543], [6.974, 7.651, 9.64], [0.876, 3.938, 8.567], [8.883, 8.682, 4.516], [4.628, 6.824, 0.071], [6.067, 8.27, 5.0], [9.792, 7.287, 1.563], [3.829, 0.507, 8.733], [3.917, 4.89, 4.133], [7.926, 7.684, 6.896], [10.093, 1.122, 9.894], [3.719, 4.674, 1.429], [3.072, 10.097, 6.137], [2.218, 1.975, 10.273], [1.485, 9.276, 9.58], [10.055, 6.031, 5.876]], "Si": [[3.457, 6.297, 1.148], [8.595, 3.005, 6.575], [6.352, 8.017, 6.637]]}}, "run_times": ["melt and quench on the learned potential PET-MAD-S 1.6 (with VASP's single points, to correct its pressure), 6 runs (98 to 101 atoms): 5,000 to 6,673 s each on 4 vCPUs (AMD EPYC).", "r²SCAN+rVV10 relaxation in VASP, 6 runs (98 to 101 atoms): 192 to 370 s each on 16 vCPUs (AMD EPYC, Intel Xeon).", "r²SCAN response to a field in VASP, 4 runs (98 to 101 atoms): 537 to 838 s each on 16 vCPUs (AMD EPYC, Intel Xeon).", "r²SCAN+rVV10 force constants in VASP, 4 runs (98 to 101 atoms): 390 to 562 s each on 16 vCPUs (AMD EPYC, Intel Xeon).", "r²SCAN+rVV10 elastic constants in VASP, 6 runs (98 to 101 atoms): 488 to 816 s each on 16 vCPUs (AMD EPYC, Intel Xeon).", "HSE06 levels in VASP, 4 runs (98 to 101 atoms): 85 to 150 s each on 16 vCPUs (AMD EPYC, Intel Xeon).", "r²SCAN optical spectrum in VASP, 4 runs (98 to 101 atoms): 331 to 455 s each on 16 vCPUs (AMD EPYC, Intel Xeon)."]}